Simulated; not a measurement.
{"formula": "AsPO4", "space_group": "Pnma", "property": "electric field gradients and quadrupole couplings", "method": {"name": "r²SCAN+rVV10", "program": "our DFT code", "known_error": "In our tests on 74 crystals, 83 quadrupole couplings of various elements lay typically 10% from the measured ones, and within 25% four times in five, though small ones can be far off."}, "notes": ["The gradients are for atoms at rest. Vzz is the tensor's principal value of largest size. A coupling is the size of eQVzz/h, for the isotope's tabulated quadrupole moment Q (Stone, IAEA, INDC(NDS)-0833, 2021). A site's number counts its element's sites in the structure's order.", "The remaining notes are on the crystal's structure and ground state.", "The gap in r²SCAN+rVV10 is typically 20 to 30% too narrow, by our tests."], "values": {"sites": {"As": {"Vzz_1e21_V_per_m2": -24.4, "asymmetry": 0.02, "Vzz_axis": "at 55° to its shortest bond (to O)", "isotope": "75As", "quadrupole_coupling_size_MHz": 183, "highest_NQR_line_MHz": 91.6}, "P": {"Vzz_1e21_V_per_m2": -5.26, "asymmetry": 0.3}, "O1": {"Vzz_1e21_V_per_m2": 12.3, "asymmetry": 0.53, "isotope": "17O", "quadrupole_coupling_size_MHz": 7.59, "highest_NQR_line_MHz": 2.17}, "O2": {"Vzz_1e21_V_per_m2": 7.69, "asymmetry": 0.11, "isotope": "17O", "quadrupole_coupling_size_MHz": 4.76, "highest_NQR_line_MHz": 1.43}, "O3": {"Vzz_1e21_V_per_m2": 12.4, "asymmetry": 0.55, "isotope": "17O", "quadrupole_coupling_size_MHz": 7.68, "highest_NQR_line_MHz": 2.19}}}, "structure": {"cell": {"a": 8.301, "b": 5.04, "c": 7.107}, "sites": [["As", "4c", 0.2495, 0.25, 0.1998], ["P", "4c", 0.0781, 0.25, 0.819], ["O", "4c", 0.2333, 0.25, 0.9457], ["O", "4c", 0.4208, 0.25, 0.5826], ["O", "8d", 0.0971, 0.0043, 0.6863]], "relaxed_in": "r²SCAN+rVV10", "starting_structure": "a measured one from the Crystallography Open Database"}, "ground_state": {"method": "r²SCAN+rVV10", "program": "our DFT code", "energy_above_hull_meV_per_atom": 0, "magnetic_order": "none"}, "notes_on_the_results": {"notes": ["By Löwdin's projections, As's p orbital along the axis of Vzz holds 0.87 electrons, and the two across it 0.53 each on average. These counts move charge from anions to cations, so they compare only between sites with like neighbours, and to about 0.03 electron. They can explain a change of tens of percent in a gradient, but no smaller one.", "The remaining notes are on the crystal's structure and ground state.", "An estimate puts this formula's other structure higher. It rests on a stored DFT result in VASP's r²SCAN+D4, shifted by a fit to the scale of our DFT code's r²SCAN+rVV10. Only the shift depends on a structure that a learned potential relaxed."]}, "run_times": {"this_property": ["Our DFT code, r²SCAN+rVV10 single point with electric field gradients (24 atoms, 144 k-points): 8 s on 16 vCPUs (AMD EPYC).", "Our DFT code, r²SCAN+rVV10 single point (24 atoms, 144 k-points): 12 s on 16 vCPUs (AMD EPYC).", "Together these used 5.3 vCPU-minutes."]}}